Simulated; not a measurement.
{"material": "amorphous Zn₈₀Sn₂₀ oxide", "family": "amorphous oxide semiconductors", "design": {"base": "Zn", "second": "Sn", "second_percent": 20, "third": null, "third_percent": 0, "fourth": null, "fourth_percent": 0}, "nominal_atomic_percent": {"O": 54.55, "Sn": 9.09, "Zn": 36.36}, "method": "One cell of this glass, which learned potentials quenched from the melt and DFT then relaxed. One cell's values scatter about the glass's. Springs kept the hot anions from pairing. So fast a quench leaves more disorder than a real glass has, and the composition may really crystallise or unmix. VASP then calculated the cells in r²SCAN+rVV10 at one k-point, without spin. A cell counts as relaxed if no force is over 0.15 eV/Å. A learned potential proposes how the ions follow a strain or a field, and directions in which it slides are pinned. That can leave one cell's modulus a fifth too high. The moduli are Voigt's averages, an upper bound. Neighbours are counted within 1.32 times the cation's usual distance to its three nearest anions, and their means are over the cations. The mean bond length averages each kind of bond's median. The formation energy is from the elements' crystals and molecules, whose runs had their own cutoff and k-meshes, with no correction. The electrons' responses are plain r²SCAN's. The spectrum is of independent electrons on a finer mesh, with the empty bands raised by HSE06's shift. Tauc's line is fitted where α is 30,000 to 200,000 per cm, and no gap is given where it ends well below the cells' lowest transitions. The index is at 633 nm, from ε∞ in a finite field, with that spectrum's dispersion.", "check_against_measurements": {"summary": "Against measurements on dense films and bulk glasses of oxides and oxynitrides, this method's mean error, and its root-mean-square error in a change, were: density 1% low and 5% (45 cases); Young's modulus 18% low and 21% (29 cases); index 1% high and 3% (34 cases); dielectric constant κ 3% low and 37% (76 cases); Tauc gap 13% low and 23% (31 cases, and 1 with no value). Over amorphous materials of all sorts, they were 1% high and 2% for 50 bond lengths, and 1% high and 13% for 53 coordination numbers. No formation energy or thermal conductivity was compared.", "properties": {"density": {"bar": "met", "least_change_taken_as_resolved": "12%"}, "Young's modulus": {"bar": "missed, with an error in a change of 21% (23% among films), against a bar of 11% and 64% for predicting no change", "least_change_taken_as_resolved": "26%"}, "refractive index": {"bar": "missed, with an error in a change of 4.1% among films, against a bar of 3.5% and 19% for predicting no change", "least_change_taken_as_resolved": "7%"}, "dielectric constant κ": {"bar": "missed, with an error in a change of 37% (45% among films), against a bar of 15% and 90% for predicting no change", "least_change_taken_as_resolved": "57%"}, "mean bond length": {"bar": "missed, with an error in a change of 2.7% among films, against a bar of 2% and 22% for predicting no change", "least_change_taken_as_resolved": "4%"}, "mean coordination number": {"bar": "missed, with an error in a change of 13% (15% among films), against a bar of 10% and 69% for predicting no change", "least_change_taken_as_resolved": "17%"}}}, "atoms_in_the_cell": {"O": 54, "Sn": 9, "Zn": 36}, "density_g_per_cm3": 5.904, "youngs_modulus_gpa": 111.048, "mean_coordination": 4.467, "mean_bond_length_angstrom": 2.002, "formation_energy_ev_per_atom": -1.61, "bulk_modulus_gpa": 106.368, "shear_modulus_gpa": 41.873, "failures": [], "structure_from_the_learned_potential": {"cubic_cell_side_angstrom": 10.663, "positions_angstrom": {"O": [[9.092, 4.295, 6.827], [2.475, 2.376, 9.352], [1.635, 1.856, 4.304], [6.435, 7.257, 7.391], [4.232, 9.411, 9.121], [2.064, 5.404, 0.465], [0.297, 7.32, 2.844], [6.048, 4.577, 7.121], [9.851, 7.539, 0.214], [0.194, 9.827, 3.95], [7.259, 1.17, 2.57], [0.066, 10.544, 10.024], [6.891, 9.898, 6.782], [4.636, 5.954, 2.292], [4.66, 0.866, 0.687], [5.721, 7.416, 4.495], [7.939, 6.938, 2.971], [5.003, 3.876, 10.216], [9.686, 3.984, 4.136], [8.485, 6.69, 5.819], [2.727, 5.026, 8.097], [1.351, 7.962, 8.836], [6.514, 2.08, 5.202], [2.617, 7.929, 3.991], [1.8, 2.323, 1.423], [0.647, 6.887, 6.168], [6.865, 6.653, 0.49], [3.594, 7.74, 6.815], [4.43, 10.417, 5.149], [5.127, 1.258, 8.138], [0.124, 2.073, 7.648], [7.998, 2.029, 7.356], [9.303, 1.196, 5.06], [8.013, 4.568, 9.289], [7.217, 3.823, 1.78], [10.023, 1.522, 2.171], [8.982, 6.939, 8.606], [8.651, 1.866, 10.171], [5.278, 9.055, 1.762], [10.038, 9.717, 7.115], [8.725, 9.734, 1.633], [4.265, 2.856, 3.354], [1.814, 4.589, 3.282], [7.181, 9.72, 10.029], [7.123, 4.428, 4.396], [1.322, 4.197, 5.988], [7.652, 9.598, 4.28], [2.017, 10.645, 6.93], [4.267, 6.479, 9.684], [0.142, 4.182, 9.334], [3.44, 2.681, 6.519], [3.76, 5.233, 5.128], [2.02, 9.654, 0.991], [9.802, 4.843, 1.423]], "Sn": [[8.43, 5.01, 2.882], [9.045, 0.121, 3.316], [9.256, 3.007, 8.658], [8.355, 2.95, 5.436], [1.803, 3.26, 7.701], [2.832, 3.425, 4.702], [7.208, 8.198, 5.688], [7.774, 5.735, 7.549], [6.053, 7.331, 2.263]], "Zn": [[0.557, 2.872, 3.024], [3.802, 0.766, 6.643], [3.922, 9.667, 0.367], [0.562, 8.014, 4.686], [7.956, 7.895, 10.076], [2.275, 6.403, 9.448], [8.851, 10.599, 10.411], [1.677, 8.888, 2.646], [6.223, 0.192, 4.901], [9.75, 5.678, 10.183], [10.375, 7.884, 7.614], [0.531, 0.237, 8.195], [3.107, 6.128, 3.473], [8.436, 2.36, 1.319], [0.849, 5.693, 1.967], [2.504, 6.142, 6.446], [4.052, 8.571, 5.101], [8.597, 0.206, 6.777], [2.658, 9.078, 7.877], [0.913, 0.415, 5.325], [4.642, 4.877, 8.514], [6.695, 4.717, 0.081], [4.051, 5.302, 0.601], [0.877, 0.763, 0.873], [10.407, 5.259, 5.612], [1.554, 3.57, 10.636], [0.662, 8.712, 10.48], [5.646, 5.431, 5.222], [5.962, 2.589, 7.089], [6.159, 2.788, 3.286], [9.348, 7.953, 2.023], [3.599, 1.874, 1.915], [4.87, 7.702, 8.379], [6.448, 10.547, 1.278], [4.362, 2.024, 9.771], [6.007, 10.248, 8.564]]}}, "structure_relaxed_by_dft": {"cubic_cell_side_angstrom": 10.643, "positions_angstrom": {"O": [[9.081, 4.285, 6.819], [2.46, 2.35, 9.335], [1.653, 1.847, 4.269], [6.423, 7.23, 7.352], [4.228, 9.397, 9.097], [2.049, 5.411, 0.462], [0.282, 7.295, 2.867], [6.035, 4.567, 7.111], [9.845, 7.514, 0.22], [0.192, 9.807, 3.942], [7.255, 1.168, 2.567], [0.07, 10.53, 9.997], [6.874, 9.87, 6.755], [4.623, 5.939, 2.3], [4.662, 0.86, 0.695], [5.714, 7.41, 4.487], [7.922, 6.933, 2.978], [4.981, 3.852, 10.207], [9.672, 3.963, 4.122], [8.503, 6.675, 5.802], [2.721, 5.009, 8.084], [1.35, 7.956, 8.827], [6.507, 2.069, 5.179], [2.595, 7.931, 4.0], [1.796, 2.333, 1.418], [0.655, 6.861, 6.177], [6.858, 6.636, 0.499], [3.595, 7.727, 6.814], [4.421, 10.407, 5.11], [5.12, 1.254, 8.116], [0.114, 2.063, 7.624], [7.975, 2.022, 7.34], [9.303, 1.191, 5.05], [7.991, 4.557, 9.273], [7.191, 3.821, 1.786], [10.012, 1.521, 2.159], [8.954, 6.928, 8.594], [8.623, 1.862, 10.149], [5.264, 9.039, 1.756], [10.01, 9.683, 7.091], [8.722, 9.717, 1.614], [4.262, 2.857, 3.348], [1.81, 4.588, 3.278], [7.164, 9.7, 10.009], [7.121, 4.435, 4.411], [1.312, 4.162, 5.969], [7.651, 9.571, 4.253], [2.011, 10.63, 6.905], [4.272, 6.462, 9.677], [0.135, 4.175, 9.314], [3.456, 2.679, 6.505], [3.75, 5.229, 5.124], [2.018, 9.648, 0.996], [9.772, 4.815, 1.419]], "Sn": [[8.41, 5.007, 2.886], [9.033, 0.123, 3.301], [9.233, 3.0, 8.64], [8.345, 2.942, 5.431], [1.801, 3.242, 7.683], [2.833, 3.421, 4.69], [7.216, 8.176, 5.664], [7.762, 5.718, 7.533], [6.038, 7.319, 2.264]], "Zn": [[0.55, 2.881, 3.013], [3.804, 0.755, 6.624], [3.914, 9.644, 0.36], [0.54, 8.0, 4.703], [7.942, 7.88, 10.064], [2.28, 6.4, 9.424], [8.836, 10.577, 10.386], [1.656, 8.901, 2.66], [6.221, 0.186, 4.867], [9.737, 5.668, 10.163], [10.359, 7.859, 7.617], [0.528, 0.229, 8.172], [3.088, 6.139, 3.476], [8.432, 2.376, 1.314], [0.832, 5.687, 1.962], [2.507, 6.135, 6.439], [4.04, 8.559, 5.102], [8.577, 0.207, 6.771], [2.653, 9.071, 7.866], [0.894, 0.441, 5.312], [4.635, 4.855, 8.505], [6.672, 4.699, 0.077], [4.028, 5.277, 0.615], [0.873, 0.77, 0.869], [10.389, 5.248, 5.591], [1.547, 3.571, 10.615], [0.665, 8.7, 10.475], [5.631, 5.433, 5.221], [5.92, 2.588, 7.045], [6.147, 2.79, 3.268], [9.332, 7.941, 2.025], [3.582, 1.862, 1.916], [4.879, 7.685, 8.371], [6.432, 10.536, 1.277], [4.351, 1.998, 9.754], [6.006, 10.231, 8.536]]}}, "run_times": ["melt and quench on the learned potential PET-MAD-S 1.6 (with VASP's single points, to correct its pressure), 6 runs (99 atoms): 2,711 to 8,163 s each on 16 vCPUs (AMD EPYC, Intel Xeon).", "r²SCAN+rVV10 relaxation in VASP, 6 runs (99 atoms): 733 to 12,068 s each on 16 vCPUs (AMD EPYC, Intel Xeon).", "r²SCAN response to a field in VASP, 4 runs (99 atoms): 1,412 to 3,913 s each on 16 vCPUs (AMD EPYC, Intel Xeon).", "r²SCAN+rVV10 force constants in VASP, 4 runs (99 atoms): 1,835 to 2,139 s each on 16 vCPUs (AMD EPYC, Intel Xeon).", "r²SCAN+rVV10 elastic constants in VASP, 6 runs (99 atoms): 2,473 to 3,457 s each on 16 vCPUs (AMD EPYC, Intel Xeon).", "HSE06 levels in VASP, 4 runs (99 atoms): 203 to 467 s each on 16 vCPUs (AMD EPYC, Intel Xeon).", "r²SCAN optical spectrum in VASP, 4 runs (99 atoms): 1,488 to 3,703 s each on 16 vCPUs (AMD EPYC, Intel Xeon)."]}